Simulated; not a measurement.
{"formula": "CaPtAl5", "space_group": "P4/mmm", "property": "optical response and colour of a metal", "method": {"name": "r²SCAN", "program": "dft", "known_error": "In our tests on 21 metals, its reflectance near 633 nm missed the measured one by 4 percentage points in the median, but by 19 to 28 in copper, TiN and AuAl₂, and in an earlier test by 38 in VN."}, "notes": ["The spectrum is that of independent particles, without local fields or spin–orbit coupling. The free electrons' damping isn't calculated, but taken as 0.1 eV. The transitions between bands are smeared by 0.1 eV, and their lifetimes, which would smooth peaks and dips, are left out.", "A reflectance is a flat surface's at normal incidence, and the colour is that of its mirror reflection in daylight. They and ε are means over polarisations. The film is free-standing and has that mean ε, and the sunlight is AM1.5G. The sphere is far smaller than the wavelength, and a value for a range is a mean over photon energy. The dip is the lowest clear local minimum from 390 to 750 nm, and its place is only rough.", "The lowest plasmon is taken as the first energy at which ε₁ rises through zero with an ε₂ under 2, or under 5 if that zero is sharp. The strongest peak of energy loss can lie far higher. Over 8 eV ε₁ often grazes zero, so the plasmon can be many eV wide, and another zero could have counted. Its energy hasn't been tested against measurement."], "values": {"unscreened_plasma_energy_of_free_electrons_eV": 5.06, "least_unscreened_plasma_energy_over_polarisations_eV": 3.91, "polarisation_of_plasmon_and_onset": "across c", "lowest_plasmon_eV": 15.28, "interband_onset_eV": null, "reflectance_percent": {"450 nm": 52, "550 nm": 63, "633 nm": 61, "650 nm": 60}, "permittivity_at_633_nm": {"ε1": -4.4, "ε2": 28}, "dip_in_reflectance": {"wavelength_nm": 400, "reflectance_percent": 49}, "interband_ε2": {"0.5 eV": 26, "0.75 eV": 27, "1 eV": 23, "1.25 eV": 21, "1.5 eV": 28, "2 eV": 27, "3 eV": 13, "5 eV": 8.2}, "plasmonic_quality_−ε1/ε2_at_633_nm": 0.16, "colour_CIELAB": {"L*": 83, "a*": -2, "b*": 8, "C*": 8}, "sunlight_absorbed_by_an_opaque_piece_percent": 40, "daylight_through_a_10_nm_film_percent": 20, "width_of_hyperbolic_range_eV": 0.0, "absorption_of_a_small_sphere_in_water_um2_per_um3": {"400 to 700 nm": 16, "700 to 1350 nm": 5.1}, "mean_interband_ε2_from_800_to_2500_nm": 24}, "structure": {"cell": {"a": 4.321, "c": 6.868}, "sites": [["Ca", "1a", 0, 0, 0], ["Pt", "1b", 0, 0, 0.5], ["Al", "1c", 0.5, 0.5, 0], ["Al", "4i", 0, 0.5, 0.2995]], "relaxed_in": "r²SCAN", "starting_structure": "a calculated one from the Alexandria database"}, "ground_state": {"method": "r²SCAN", "program": "dft", "energy_above_hull_meV_per_atom": 95, "magnetic_order": "none"}, "notes_on_the_results": {"notes": ["The free electrons' plasma energy is 5.06 eV (5.5 across c and 3.9 along c). The plasmon is given for light polarised across c, where the crystal conducts best. That polarisation's ε₁ first rises through zero at 1.42 eV, but with an ε₂ of 22 that is too damped to count as a plasmon. The lowest zero that is sharp, or has little loss, is the plasmon at 15.28 eV.", "Up to 8 eV, the mean ε₂ of the transitions between bands has a local peak of 31 at 1.7 eV. For light polarised across c, the ε₂ of the transitions between bands is already over 1 at 0.3 eV, the lowest energy that is looked at, so no onset is given. A clear window, in which it stays under 1 just above the plasmon, is looked for only where the plasmon lies under 5 eV.", "At 633 nm, by axis, ε is 1.0 + 24i across c and −15 + 36i along c. Depending on the polarisation, it reflects 56% across c and 71% along c, a contrast of 15 points.", "The absorption of a small sphere of it in water has no strong, clear peak between 0.5 and 5 eV, but rises to 64 μm² per μm³ by 5 eV. The sphere's plasmon needs ε₁ near −3.5 and a small ε₂.", "From 0.65 eV to 1.41 eV, ε₁ is negative for one polarisation and positive for another, and that is the widest of several such stretches. But to count as hyperbolic it has to be larger in size than ε₂ in both, and no such range is 0.05 eV wide. Within that stretch it comes nearest at 1.01 eV, where ε is −17 + 25i across c and 16 + 25i along c."]}, "run_times": {"this_property": ["r²SCAN single point with independent-particle optics (7 atoms, 490 k-points, 245-point k-mesh for the optics, 71 bands, k·p interpolation between the k-points): 41 s on 4 vCPUs (Intel Xeon)."]}}